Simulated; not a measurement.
{"formula": "ZnIn3AsSe4", "space_group": "P1", "property": "electronic permittivity and Born charges", "method": {"name": "HSE06 perturbation theory, with the ions held, on the structure from r²SCAN+rVV10", "program": "dft", "known_error": "In our tests of HSE06 on 19 crystals without moments, the electronic permittivity was typically 2% from the measured one, and at worst 35% too low."}, "notes": ["The indices and the reflectance, at normal incidence, hold well below the gap and above the vibrations, and the polarisability is by Clausius and Mossotti's relation. A single permittivity is a mean over directions, and the single index and the reflectance follow from the mean electronic permittivity. The principal indices are listed lowest first, and the birefringence is their spread.", "Tensors have x along a and y in the plane of a and b, and a Born tensor is that of the atom at its site's listed position, with a row for each direction of the field. An element's sites are numbered in the structure's order.", "The structure's stability wasn't tested in HSE06.", "The remaining notes are on the crystal's structure and ground state.", "The gap in r²SCAN+rVV10 is typically 20 to 30% too narrow, by our tests."], "caution": "Some of these results are doubtful; see the notes after them.", "values": {"electronic_permittivity": 7.19, "refractive_index": 2.68, "principal_refractive_indices": [2.673, 2.675, 2.699], "birefringence": 0.026, "reflectance_below_the_gap": 0.209, "electronic_polarisability_Å3_per_formula_unit": 39.5, "electronic_permittivity_tensor": [[7.15, -0.01, -0.01], [-0.01, 7.26, 0.05], [-0.01, 0.05, 7.17]], "born_charges_e": [{"site": "Zn", "mean": 2.03, "tensor": [[2.04, -0.37, 0.28], [0.17, 2.2, -0.03], [-0.35, -0.09, 1.87]]}, {"site": "In1", "mean": 2.71, "tensor": [[2.73, 0.57, -0.27], [-0.45, 2.87, -0.05], [0.29, -0.11, 2.54]]}, {"site": "In2", "mean": 2.72, "tensor": [[2.72, 0.26, 0.23], [-0.25, 2.5, 0.16], [-0.21, 0.16, 2.95]]}, {"site": "In3", "mean": 2.74, "tensor": [[2.7, -0.54, -0.23], [0.5, 2.58, 0.11], [0.2, 0.09, 2.93]]}, {"site": "As", "mean": -1.79, "tensor": [[-1.83, 0.01, 0], [0, -1.82, 0.03], [0.01, -0.08, -1.73]]}, {"site": "Se1", "mean": -2.09, "tensor": [[-2.16, -0.18, 0.59], [-0.19, -2.45, -0.27], [0.56, -0.22, -1.65]]}, {"site": "Se2", "mean": -2.14, "tensor": [[-2.13, 0.67, 0.19], [0.63, -1.62, 0.2], [0.24, 0.26, -2.68]]}, {"site": "Se3", "mean": -2.11, "tensor": [[-2.07, -0.52, -0.26], [-0.57, -1.65, 0.16], [-0.29, 0.15, -2.61]]}, {"site": "Se4", "mean": -2.07, "tensor": [[-1.99, 0.1, -0.54], [0.15, -2.59, -0.32], [-0.45, -0.17, -1.62]]}]}, "structure": {"cell": {"a": 5.804, "b": 7.1, "c": 7.135, "alpha": 80.23, "beta": 66.01, "gamma": 66.07}, "sites": [["Zn", "1a", 0, 0, 0], ["In", "1a", 0.4169, 0.3847, 0.8057], ["In", "1a", 0.6292, 0.5931, 0.1942], ["In", "1a", 0.823, 0.7948, 0.5971], ["As", "1a", 0.4395, 0.711, 0.9032], ["Se", "1a", 0.0752, 0.2676, 0.1227], ["Se", "1a", 0.2693, 0.462, 0.488], ["Se", "1a", 0.6455, 0.9208, 0.2978], ["Se", "1a", 0.9034, 0.0997, 0.6841]], "relaxed_in": "r²SCAN+rVV10", "starting_structure": "a calculated one from the Materials Project"}, "ground_state": {"method": "r²SCAN+rVV10", "program": "dft", "energy_above_hull_meV_per_atom": 6, "magnetic_order": "none"}, "notes_on_the_results": {"notes": ["The DFT code puts the error of ε∞ from its k-points at 0.27, or 3.8% of its mean, which is within the 5% that we allow.", "Where the gap without exact exchange is narrow or closed, as it is here, HSE06's electronic permittivity can be far off."]}, "run_times": {"this_property": ["HSE06 single point (9 atoms, 36 k-points): 56 s on 16 vCPUs (Intel Xeon).", "HSE06 DFPT permittivity and Born charges with their ground state (9 atoms, 36 k-points, 288-point k-mesh for the field's response in a reduced basis, 2×2×2 k-mesh for the exact exchange in that response): 22 min on 32 vCPUs (Intel Xeon).", "Together these used 12 vCPU-hours."]}}